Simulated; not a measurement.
{"material": "amorphous In₇₅Si₂₅ oxide", "family": "amorphous oxide semiconductors", "design": {"base": "In", "second": "Si", "second_percent": 25, "third": null, "third_percent": 0, "fourth": null, "fourth_percent": 0}, "nominal_atomic_percent": {"In": 28.57, "O": 61.9, "Si": 9.52}, "method": "One cell of this glass, which learned potentials quenched from the melt and DFT then relaxed. One cell's values scatter about the glass's. Springs kept the hot anions from pairing. So fast a quench leaves more disorder than a real glass has, and the composition may really crystallise or unmix. VASP then calculated the cells in r²SCAN+rVV10 at one k-point, without spin. A cell counts as relaxed if no force is over 0.15 eV/Å. A learned potential proposes how the ions follow a strain or a field, and directions in which it slides are pinned. That can leave one cell's modulus a fifth too high. The moduli are Voigt's averages, an upper bound. Neighbours are counted within 1.32 times the cation's usual distance to its three nearest anions, and their means are over the cations. The mean bond length averages each kind of bond's median. The formation energy is from the elements' crystals and molecules, whose runs had their own cutoff and k-meshes, with no correction. The electrons' responses are plain r²SCAN's. The spectrum is of independent electrons on a finer mesh, with the empty bands raised by HSE06's shift. Tauc's line is fitted where α is 30,000 to 200,000 per cm, and no gap is given where it ends well below the cells' lowest transitions. The index is at 633 nm, from ε∞ in a finite field, with that spectrum's dispersion.", "check_against_measurements": {"summary": "Against measurements on dense films and bulk glasses of oxides and oxynitrides, this method's mean error, and its root-mean-square error in a change, were: density 1% low and 5% (45 cases); Young's modulus 18% low and 21% (29 cases); index 1% high and 3% (34 cases); dielectric constant κ 3% low and 37% (76 cases); Tauc gap 13% low and 23% (31 cases, and 1 with no value). Over amorphous materials of all sorts, they were 1% high and 2% for 50 bond lengths, and 1% high and 13% for 53 coordination numbers. No formation energy or thermal conductivity was compared.", "properties": {"density": {"bar": "met", "least_change_taken_as_resolved": "12%"}, "Young's modulus": {"bar": "missed, with an error in a change of 21% (23% among films), against a bar of 11% and 64% for predicting no change", "least_change_taken_as_resolved": "26%"}, "refractive index": {"bar": "missed, with an error in a change of 4.1% among films, against a bar of 3.5% and 19% for predicting no change", "least_change_taken_as_resolved": "7%"}, "dielectric constant κ": {"bar": "missed, with an error in a change of 37% (45% among films), against a bar of 15% and 90% for predicting no change", "least_change_taken_as_resolved": "57%"}, "mean bond length": {"bar": "missed, with an error in a change of 2.7% among films, against a bar of 2% and 22% for predicting no change", "least_change_taken_as_resolved": "4%"}, "mean coordination number": {"bar": "missed, with an error in a change of 13% (15% among films), against a bar of 10% and 69% for predicting no change", "least_change_taken_as_resolved": "17%"}}}, "atoms_in_the_cell": {"In": 28, "O": 60, "Si": 9}, "density_g_per_cm3": 5.926, "youngs_modulus_gpa": 106.462, "mean_coordination": 5.405, "mean_bond_length_angstrom": 2.079, "formation_energy_ev_per_atom": -2.102, "bulk_modulus_gpa": 107.494, "shear_modulus_gpa": 39.875, "failures": [], "structure_from_the_learned_potential": {"cubic_cell_side_angstrom": 10.761, "positions_angstrom": {"In": [[6.977, 8.367, 0.071], [9.53, 2.015, 0.802], [6.536, 7.282, 4.363], [10.019, 1.576, 4.393], [2.672, 4.797, 7.977], [4.226, 4.709, 5.083], [2.119, 8.381, 2.993], [6.1, 2.773, 3.248], [7.162, 5.214, 0.445], [2.604, 1.561, 7.83], [10.298, 4.981, 10.083], [3.986, 5.232, 1.959], [4.998, 3.351, 9.568], [9.441, 7.275, 2.317], [5.361, 6.907, 8.127], [0.892, 7.625, 8.779], [2.034, 10.618, 0.147], [0.231, 5.771, 5.193], [3.258, 1.598, 3.046], [5.634, 10.25, 8.696], [4.627, 9.944, 5.479], [8.541, 7.588, 8.165], [10.35, 0.218, 8.381], [5.435, 2.23, 6.471], [8.096, 2.522, 8.855], [10.053, 8.584, 5.62], [7.901, 4.754, 6.26], [7.697, 10.089, 3.231]], "O": [[2.305, 4.402, 1.141], [0.975, 4.422, 6.608], [9.229, 5.196, 4.141], [9.846, 10.595, 3.122], [4.454, 5.215, 8.905], [0.411, 3.091, 10.664], [1.6, 0.16, 8.981], [6.648, 6.463, 6.345], [8.697, 9.264, 1.305], [6.456, 2.032, 10.299], [0.554, 2.016, 7.479], [9.095, 1.039, 9.818], [3.596, 3.317, 6.675], [3.341, 9.541, 1.295], [8.558, 3.801, 10.566], [6.295, 3.696, 5.145], [1.42, 1.832, 4.497], [7.614, 1.039, 1.774], [0.082, 0.254, 0.785], [4.783, 8.849, 7.406], [9.414, 6.53, 6.51], [1.335, 5.652, 9.22], [5.338, 4.341, 0.679], [4.875, 7.891, 10.35], [7.544, 4.085, 2.433], [5.137, 1.51, 1.836], [7.375, 6.958, 1.534], [3.793, 6.256, 6.615], [9.826, 6.997, 9.776], [7.084, 6.472, 9.369], [6.643, 3.472, 7.783], [8.418, 8.126, 3.911], [0.221, 10.542, 5.551], [9.537, 4.007, 8.095], [4.62, 1.354, 8.402], [7.399, 9.15, 8.964], [6.277, 0.274, 6.681], [0.385, 8.595, 1.687], [9.568, 3.172, 5.728], [8.71, 1.026, 7.269], [2.329, 5.881, 4.617], [4.824, 1.246, 4.582], [1.422, 7.429, 6.615], [4.042, 3.547, 3.328], [2.801, 3.047, 9.56], [2.418, 1.739, 1.08], [10.302, 8.957, 7.866], [5.921, 9.256, 3.976], [2.809, 0.18, 6.195], [2.28, 10.425, 3.639], [5.948, 10.325, 0.135], [5.113, 5.989, 3.65], [8.209, 9.337, 6.229], [3.136, 7.108, 1.579], [7.998, 0.83, 4.76], [2.293, 8.452, 10.048], [3.311, 8.303, 4.825], [9.856, 2.885, 2.716], [9.812, 5.342, 1.635], [0.311, 7.578, 4.044]], "Si": [[3.486, 8.166, 0.361], [6.278, 1.008, 0.789], [10.573, 3.362, 7.002], [1.995, 3.126, 0.272], [1.675, 0.297, 5.033], [2.715, 7.086, 5.702], [10.165, 9.893, 1.694], [7.85, 0.129, 6.254], [9.115, 4.351, 2.759]]}}, "structure_relaxed_by_dft": {"cubic_cell_side_angstrom": 10.745, "positions_angstrom": {"In": [[7.001, 8.344, 0.074], [9.511, 2.006, 0.791], [6.553, 7.264, 4.371], [9.996, 1.576, 4.384], [2.661, 4.801, 7.961], [4.246, 4.701, 5.074], [2.129, 8.376, 2.992], [6.13, 2.707, 3.277], [7.148, 5.196, 0.453], [2.581, 1.556, 7.832], [10.278, 4.987, 10.078], [3.985, 5.216, 1.973], [4.978, 3.34, 9.567], [9.454, 7.242, 2.327], [5.352, 6.9, 8.139], [0.881, 7.631, 8.759], [2.024, 10.593, 0.139], [0.241, 5.763, 5.175], [3.258, 1.603, 3.033], [5.632, 10.242, 8.696], [4.62, 9.927, 5.479], [8.518, 7.555, 8.139], [10.314, 0.207, 8.336], [5.41, 2.234, 6.474], [8.073, 2.514, 8.847], [10.019, 8.589, 5.585], [7.883, 4.741, 6.284], [7.672, 10.069, 3.222]], "O": [[2.304, 4.387, 1.15], [0.971, 4.427, 6.604], [9.231, 5.219, 4.101], [9.825, 10.563, 3.139], [4.441, 5.206, 8.901], [0.401, 3.084, 10.635], [1.578, 0.121, 8.949], [6.665, 6.472, 6.369], [8.672, 9.262, 1.303], [6.442, 2.006, 10.276], [0.534, 2.025, 7.483], [9.079, 1.017, 9.792], [3.575, 3.309, 6.659], [3.34, 9.524, 1.294], [8.544, 3.783, 10.547], [6.304, 3.694, 5.152], [1.419, 1.846, 4.481], [7.598, 1.052, 1.789], [0.085, 0.266, 0.803], [4.772, 8.837, 7.41], [9.41, 6.522, 6.48], [1.319, 5.654, 9.202], [5.324, 4.325, 0.677], [4.887, 7.856, 10.351], [7.536, 4.053, 2.438], [5.119, 1.498, 1.83], [7.39, 6.935, 1.547], [3.815, 6.242, 6.6], [9.804, 7.005, 9.771], [7.081, 6.445, 9.364], [6.613, 3.47, 7.786], [8.419, 8.113, 3.902], [0.213, 10.551, 5.556], [9.491, 4.019, 8.062], [4.594, 1.346, 8.414], [7.384, 9.124, 8.932], [6.253, 0.29, 6.685], [0.384, 8.579, 1.679], [9.561, 3.192, 5.691], [8.69, 1.063, 7.225], [2.337, 5.87, 4.605], [4.821, 1.236, 4.577], [1.445, 7.411, 6.621], [4.064, 3.536, 3.329], [2.781, 3.046, 9.538], [2.417, 1.727, 1.068], [10.262, 8.935, 7.821], [5.915, 9.232, 3.981], [2.803, 0.186, 6.192], [2.269, 10.415, 3.632], [5.961, 10.285, 0.148], [5.119, 5.998, 3.653], [8.181, 9.366, 6.165], [3.129, 7.087, 1.588], [7.935, 0.885, 4.72], [2.304, 8.429, 10.026], [3.321, 8.296, 4.817], [9.856, 2.872, 2.707], [9.808, 5.317, 1.604], [0.33, 7.579, 4.043]], "Si": [[3.492, 8.142, 0.367], [6.266, 0.995, 0.793], [10.546, 3.37, 6.987], [1.984, 3.117, 0.269], [1.673, 0.313, 5.028], [2.731, 7.075, 5.696], [10.145, 9.877, 1.697], [7.814, 0.169, 6.216], [9.11, 4.336, 2.742]]}}, "run_times": ["melt and quench on the learned potential PET-MAD-S 1.6 (with VASP's single points, to correct its pressure), 6 runs (97 to 100 atoms): 2,692 to 5,030 s each on 16 vCPUs (AMD EPYC, Intel Xeon).", "r²SCAN+rVV10 relaxation in VASP, 6 runs (97 to 100 atoms): 463 to 1,813 s each on 16 vCPUs (AMD EPYC, Intel Xeon).", "r²SCAN response to a field in VASP, 4 runs (97 to 100 atoms): 1,565 to 2,644 s each on 16 vCPUs (AMD EPYC).", "r²SCAN+rVV10 force constants in VASP, 4 runs (97 to 100 atoms): 561 to 1,087 s each on 16 vCPUs (AMD EPYC, Intel Xeon).", "r²SCAN+rVV10 elastic constants in VASP, 6 runs (97 to 100 atoms): 1,055 to 1,441 s each on 16 vCPUs (AMD EPYC, Intel Xeon).", "HSE06 levels in VASP, 4 runs (97 to 100 atoms): 198 to 372 s each on 16 vCPUs (AMD EPYC).", "r²SCAN optical spectrum in VASP, 4 runs (97 to 100 atoms): 1,198 to 1,576 s each on 16 vCPUs (AMD EPYC)."]}